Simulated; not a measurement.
{"formula": "NdAuGe", "space_group": "P6_3mc", "property": "optical response and colour of a metal", "method": {"name": "r²SCAN", "program": "our DFT code", "known_error": "In our tests on 21 metals, its reflectance near 633 nm missed the measured one by 4 percentage points in the median, but by 19 to 28 in copper, TiN and AuAl₂, and in an earlier test by 38 in VN."}, "notes": ["The spectrum is that of independent particles, without local fields or spin–orbit coupling. The free electrons' damping isn't calculated, but taken as 0.1 eV. The transitions between bands are smeared by 0.1 eV, and their lifetimes, which would smooth peaks and dips, are left out.", "A reflectance is a flat surface's at normal incidence, and the colour is that of its mirror reflection in daylight. They and ε are means over polarisations. The film is free-standing and has that mean ε, and the sunlight is AM1.5G. The sphere is far smaller than the wavelength, and a value for a range is a mean over photon energy.", "r²SCAN puts the filled d bands of Au too high, so any transitions from them begin too low, in a true metal by some tenths of an eV. The 4f electrons of Nd are held in the core, so every transition from or to them is missing.", "The lowest plasmon is taken as the first energy at which ε₁ rises through zero with an ε₂ under 2, or under 5 if that zero is sharp. The strongest peak of energy loss can lie far higher. Over 8 eV ε₁ often grazes zero, so the plasmon can be many eV wide, and another zero could have counted. Its energy hasn't been tested against measurement.", "The remaining notes are on the crystal's structure and ground state.", "Nd is calculated as trivalent, with its 4f electrons held in the core, so their moment and levels are left out. Its PAW file is pslibrary's, regenerated with an added f projector that was set by agreement with VASP.", "The ground state's values with spin–orbit coupling are our DFT code's without it, plus the changes that VASP finds in r²SCAN, since our DFT code can't add it with our PAW files that hold 4f electrons in the core."], "caution": "The crystal's structure or ground state is in some doubt; see the notes after the results.", "values": {"unscreened_plasma_energy_of_free_electrons_eV": 2.07, "least_unscreened_plasma_energy_over_polarisations_eV": 1.46, "polarisation_of_plasmon_and_onset": "across c", "lowest_plasmon_eV": 13.08, "interband_onset_eV": null, "reflectance_percent": {"450 nm": 43, "550 nm": 53, "633 nm": 63, "650 nm": 64}, "permittivity_at_633_nm": {"ε1": -7.0, "ε2": 23}, "interband_ε2": {"0.5 eV": 7.7, "0.75 eV": 7.5, "1 eV": 10, "1.25 eV": 51, "1.5 eV": 38, "2 eV": 21, "3 eV": 10, "5 eV": 11}, "plasmonic_quality_−ε1/ε2_at_633_nm": 0.31, "colour_CIELAB": {"L*": 78, "a*": 3, "b*": 11, "C*": 12}, "sunlight_absorbed_by_an_opaque_piece_percent": 45, "daylight_through_a_10_nm_film_percent": 27, "width_of_hyperbolic_range_eV": 0.0, "absorption_of_a_small_sphere_in_water_um2_per_um3": {"400 to 700 nm": 18, "700 to 1350 nm": 2.4}, "mean_interband_ε2_from_800_to_2500_nm": 23}, "structure": {"cell": {"a": 4.44, "c": 7.988}, "sites": [["Nd", "2a", 0, 0, 0], ["Au", "2b", "1/3", "2/3", 0.2336], ["Ge", "2b", "1/3", "2/3", 0.7769]], "relaxed_in": "r²SCAN", "starting_structure": "a calculated one from the Materials Project"}, "ground_state": {"method": "r²SCAN", "program": "our DFT code", "energy_above_hull_meV_per_atom": 0, "magnetic_order_without_4f_moments": "none"}, "notes_on_the_results": {"notes": ["The free electrons' plasma energy is 2.07 eV (2.3 across c and 1.5 along c). The plasmon is given for light polarised across c, where the crystal conducts best. That polarisation's ε₁ first rises through zero at 0.47 eV, but with an ε₂ of 17 that is too damped to count as a plasmon. The lowest zero that is sharp, or has little loss, is the plasmon at 13.08 eV.", "Up to 8 eV, the mean ε₂ of the transitions between bands has local peaks of 52 at 1.3 eV and 13 at 3.8 eV. For light polarised across c, the ε₂ of the transitions between bands is already over 1 at 0.3 eV, the lowest energy that is looked at, so no onset is given. A clear window, in which it stays under 1 just above the plasmon, is looked for only where the plasmon lies under 5 eV.", "At 633 nm, depending on the polarisation, it reflects 62% across c and 65% along c, a contrast of 3 points.", "The absorption of a small sphere of it in water has no strong, clear peak between 0.5 and 5 eV, but rises to 46 μm² per μm³ by 5 eV. The sphere's plasmon needs ε₁ near −3.5 and a small ε₂.", "From 7.08 eV to 8 eV, the highest that is looked at, ε₁ is negative for one polarisation and positive for another, and that is the widest of several such stretches. But to count as hyperbolic it has to be larger in size than ε₂ in both, and no such range is 0.05 eV wide. Within that stretch it comes nearest at 7.60 eV, where ε is −1.3 + 3.8i across c and 1.1 + 3.9i along c.", "The remaining notes are on the crystal's structure and ground state.", "Learned potentials relaxed some other structures of this formula and put them higher, and DFT didn't calculate them, so one may still be lower."]}, "run_times": {"this_property": ["Our DFT code, r²SCAN single point with independent-particle optics (6 atoms, 600 k-points, 49 empty bands): 7.9 min on 4 vCPUs (AMD EPYC)."]}}